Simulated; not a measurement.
{"material": "Al₀.₆₂₅Ga₀.₃₇₅N/Al₀.₉₃₇₅Ga₀.₀₆₂₅N on GaN(0001)", "family": "junctions of wurtzite nitrides and oxides", "design": {"substrate": "GaN", "face": "0001", "first": "Al0.625Ga0.375N", "second": "Al0.9375Ga0.0625N"}, "junction": "Al₀.₆₂₅Ga₀.₃₇₅N/Al₀.₉₃₇₅Ga₀.₀₆₂₅N on GaN(0001)", "substrate": "GaN", "face": "0001", "method": "VASP. Each layer is strained to the substrate's lattice and relaxed in r²SCAN+rVV10. Its band edges are HSE06's, plus the shift that spin–orbit coupling gives the valence edge in r²SCAN. A superlattice of the two, relaxed in r²SCAN, lines them up. An alloy's conduction edge is the centre of its lowest unfolded valley.", "check_against_measurements": {"summary": "Against ten measured wurtzite junctions, all with GaN or ZnO as one side, changes in the barrier for holes were worse than predicting none. That comes from ScAlN on GaN, which missed a second-hand value (Jin et al., 2020, as quoted by Lonergan et al., 2026) by 0.79 eV. Our DFT code gives the same barrier within 0.01, and the cause is unchecked. Scandium was left out of these rules after that was seen. The other nine missed by 0.07 on average, where their measured barriers average only 0.11 and none is over 0.25, so they miss the bar too. Of four barriers for electrons, two came out at about half the measured value, and one at over twice it. Larger barriers are unchecked, and the gaps weren't scored.", "properties": {"barrier for electrons": {"bar": "missed, with only four measured junctions against the six needed, which were 0.18 eV off on barriers that average 0.33", "least_change_taken_as_resolved": "0.35 eV"}, "barrier for holes": {"bar": "missed, with an error in a change of 0.25 eV, or 0.09 without one junction with scandium, where predicting no change has 0.17 and the bar is half of that", "least_change_taken_as_resolved": "0.35 eV"}}, "failed": {"barrier for holes, counting one junction with scandium, which was then left out of the family": "an error in a change of 0.25 eV, against a bar of 0.09 and 0.17 for predicting no change"}}, "limits": "The atoms are at rest and the interfaces abrupt. Each layer is taken as coherent and uniform, whether or not it could be grown so. This method's gaps are mostly too small, by up to about 0.3 eV in cubic III–V compounds, 0.5 in cubic II–VI ones and 0.9 in ZnO, so it can close a narrow gap that is really open. On this polar face the layers' polarisation gives them fields. The barriers are the steps at the interfaces, without those. An alloy's small cell can split its top valence bands without any strain, which lifts its valence edge. The small cell also mixes the valleys, so the conduction edge can lie 0.3 eV above the cell's lowest level, and is then uncertain by about 0.1. The line-up is the mean over two cuts of the alloy's cell, of which the first is shown.", "definition": "A barrier is the step in energy that a carrier meets in passing from the first layer into the second, as the mean of the superlattice's two interfaces. For electrons it is the second layer's conduction edge less the first's, and for holes the first layer's valence edge less the second's.", "barriers_eV": {"HSE06": {"electrons": 0.492, "holes": 0.127}, "HSE06 with spin–orbit coupling": {"electrons": 0.492, "holes": 0.127}}, "alignment_as_calculated": "of type I, with both carriers in the first layer, though its smaller barrier is near enough to zero for the method's error to change the type", "fields_along_0001_in_the_superlattices_layers_MV_per_cm": [-2.6, 2.4], "first_layer": {"material": "Al0.625Ga0.375N", "cell": "one special quasirandom structure of 32 atoms", "unstrained_a_by_Vegards_law_A": 3.132, "mean_strain_in_plane_percent": 1.6, "strain_along_growth_axis_percent": -0.67, "mean_tensile_stress_in_plane_GPa": 7.4, "mean_bond_lengths_A": {"Al–N": 1.909, "Ga–N": 1.958}, "band_gap_eV": {"HSE06": 4.31, "HSE06 with spin–orbit coupling": 4.31}, "HSE06_valleys_above_conduction_edge_eV": {"Γ": [0.0], "U": [1.48, 1.5, 1.48], "K": [2.02], "M": [2.07, 2.17, 2.07]}, "r2SCAN_splitting_of_top_two_valence_bands_by_strain_and_the_cells_low_symmetry_eV": 0.2, "structure_before_relaxing": {"cell_A": [[6.364, 0.0, 0.0], [-3.182, 5.511, 0.0], [0.0, 0.0, 10.002]], "symbols": ["Al", "N", "Al", "N", "Al", "N", "Ga", "N", "Al", "N", "Ga", "N", "Ga", "N", "Al", "N", "Al", "N", "Al", "N", "Al", "N", "Ga", "N", "Al", "N", "Ga", "N", "Ga", "N", "Al", "N"], "positions_A": [[0.0, 1.837, 1.25], [0.0, 1.837, 3.126], [1.591, 0.919, 3.751], [1.591, 0.919, 0.625], [0.0, 1.837, 6.252], [0.0, 1.837, 8.127], [1.591, 0.919, 8.752], [1.591, 0.919, 5.626], [-1.591, 4.593, 1.25], [-1.591, 4.593, 3.126], [0.0, 3.674, 3.751], [0.0, 3.674, 0.625], [-1.591, 4.593, 6.252], [-1.591, 4.593, 8.127], [0.0, 3.674, 8.752], [0.0, 3.674, 5.626], [3.182, 1.837, 1.25], [3.182, 1.837, 3.126], [4.773, 0.919, 3.751], [4.773, 0.919, 0.625], [3.182, 1.837, 6.252], [3.182, 1.837, 8.127], [4.773, 0.919, 8.752], [4.773, 0.919, 5.626], [1.591, 4.593, 1.25], [1.591, 4.593, 3.126], [3.182, 3.674, 3.751], [3.182, 3.674, 0.625], [1.591, 4.593, 6.252], [1.591, 4.593, 8.127], [3.182, 3.674, 8.752], [3.182, 3.674, 5.626]]}, "structure_after_relaxing": {"cell_A": [[6.364, 0.0, 0.0], [-3.182, 5.511, 0.0], [0.0, 0.0, 10.031]], "symbols": ["Al", "N", "Al", "N", "Al", "N", "Ga", "N", "Al", "N", "Ga", "N", "Ga", "N", "Al", "N", "Al", "N", "Al", "N", "Al", "N", "Ga", "N", "Al", "N", "Ga", "N", "Ga", "N", "Al", "N"], "positions_A": [[0.0, 1.837, 1.245], [0.0, 1.796, 3.141], [1.591, 0.921, 3.728], [1.591, 0.924, 0.697], [-0.0, 1.832, 6.235], [-0.0, 1.876, 8.135], [1.591, 0.928, 8.77], [1.591, 0.957, 5.64], [-1.591, 4.59, 1.218], [-1.591, 4.634, 3.114], [-0.0, 3.675, 3.722], [0.0, 3.665, 0.653], [-1.591, 4.598, 6.261], [-1.591, 4.555, 8.224], [0.0, 3.667, 8.777], [0.0, 3.638, 5.671], [3.182, 1.837, 1.245], [3.182, 1.796, 3.141], [4.773, 0.921, 3.727], [4.773, 0.924, 0.697], [3.182, 1.832, 6.235], [3.182, 1.876, 8.135], [4.773, 0.928, 8.77], [4.773, 0.957, 5.64], [1.591, 4.59, 1.218], [1.591, 4.634, 3.114], [3.182, 3.675, 3.722], [3.182, 3.665, 0.653], [1.591, 4.598, 6.261], [1.591, 4.555, 8.224], [3.182, 3.667, 8.777], [3.182, 3.638, 5.671]]}}, "second_layer": {"material": "Al0.9375Ga0.0625N", "cell": "one special quasirandom structure of 32 atoms", "unstrained_a_by_Vegards_law_A": 3.107, "mean_strain_in_plane_percent": 2.41, "strain_along_growth_axis_percent": -1.36, "mean_tensile_stress_in_plane_GPa": 10.8, "mean_bond_lengths_A": {"Al–N": 1.912, "Ga–N": 1.963}, "band_gap_eV": {"HSE06": 4.93, "HSE06 with spin–orbit coupling": 4.93}, "HSE06_valleys_above_conduction_edge_eV": {"Γ": [0.0], "U": [1.12, 1.12, 1.12], "K": [1.41], "M": [1.65, 1.65, 1.65]}, "r2SCAN_splitting_of_top_two_valence_bands_by_strain_and_the_cells_low_symmetry_eV": 0.452, "structure_before_relaxing": {"cell_A": [[6.364, 0.0, 0.0], [-3.182, 5.511, 0.0], [0.0, 0.0, 9.824]], "symbols": ["Al", "N", "Al", "N", "Al", "N", "Al", "N", "Al", "N", "Al", "N", "Al", "N", "Al", "N", "Al", "N", "Al", "N", "Al", "N", "Al", "N", "Al", "N", "Al", "N", "Al", "N", "Ga", "N"], "positions_A": [[0.0, 1.837, 1.228], [0.0, 1.837, 3.07], [1.591, 0.919, 3.684], [1.591, 0.919, 0.614], [0.0, 1.837, 6.14], [0.0, 1.837, 7.982], [1.591, 0.919, 8.596], [1.591, 0.919, 5.526], [-1.591, 4.593, 1.228], [-1.591, 4.593, 3.07], [0.0, 3.674, 3.684], [0.0, 3.674, 0.614], [-1.591, 4.593, 6.14], [-1.591, 4.593, 7.982], [0.0, 3.674, 8.596], [0.0, 3.674, 5.526], [3.182, 1.837, 1.228], [3.182, 1.837, 3.07], [4.773, 0.919, 3.684], [4.773, 0.919, 0.614], [3.182, 1.837, 6.14], [3.182, 1.837, 7.982], [4.773, 0.919, 8.596], [4.773, 0.919, 5.526], [1.591, 4.593, 1.228], [1.591, 4.593, 3.07], [3.182, 3.674, 3.684], [3.182, 3.674, 0.614], [1.591, 4.593, 6.14], [1.591, 4.593, 7.982], [3.182, 3.674, 8.596], [3.182, 3.674, 5.526]]}, "structure_after_relaxing": {"cell_A": [[6.364, 0.0, 0.0], [-3.182, 5.511, 0.0], [0.0, 0.0, 9.831]], "symbols": ["Al", "N", "Al", "N", "Al", "N", "Al", "N", "Al", "N", "Al", "N", "Al", "N", "Al", "N", "Al", "N", "Al", "N", "Al", "N", "Al", "N", "Al", "N", "Al", "N", "Al", "N", "Ga", "N"], "positions_A": [[0.0, 1.837, 1.197], [0.0, 1.837, 3.101], [1.589, 0.92, 3.656], [1.591, 0.918, 0.647], [0.0, 1.837, 6.111], [0.0, 1.837, 8.022], [1.591, 0.919, 8.57], [1.588, 0.92, 5.556], [-1.586, 4.596, 1.208], [-1.588, 4.595, 3.11], [0.0, 3.672, 3.656], [0.0, 3.675, 0.647], [-1.589, 4.594, 6.1], [-1.556, 4.613, 8.0], [-0.0, 3.674, 8.57], [0.0, 3.671, 5.556], [3.182, 1.831, 1.208], [3.182, 1.833, 3.11], [4.775, 0.92, 3.656], [4.773, 0.918, 0.647], [3.182, 1.835, 6.1], [3.182, 1.796, 8.0], [4.773, 0.919, 8.57], [4.776, 0.92, 5.556], [1.586, 4.596, 1.208], [1.588, 4.595, 3.11], [3.182, 3.674, 3.651], [3.182, 3.674, 0.704], [1.589, 4.594, 6.1], [1.556, 4.613, 8.0], [3.182, 3.674, 8.572], [3.182, 3.674, 5.557]]}}, "superlattice_before_relaxing": {"cell_A": [[6.364, 0.0, 0.0], [-3.182, 5.511, 0.0], [0.0, 0.0, 29.792]], "symbols": ["Al", "N", "Al", "N", "Al", "N", "Ga", "N", "Al", "N", "Ga", "N", "Ga", "N", "Al", "N", "Al", "N", "Al", "N", "Al", "N", "Ga", "N", "Al", "N", "Ga", "N", "Ga", "N", "Al", "N", "Al", "N", "Al", "N", "Al", "N", "Ga", "N", "Al", "N", "Al", "N", "Al", "N", "Ga", "N", "Al", "N", "Al", "N", "Al", "N", "Al", "N", "Al", "N", "Al", "N", "Al", "N", "Al", "N", "Al", "N", "Al", "N", "Al", "N", "Al", "N", "Al", "N", "Al", "N", "Al", "N", "Ga", "N", "Al", "N", "Al", "N", "Al", "N", "Al", "N", "Al", "N", "Al", "N", "Al", "N", "Al", "N"], "positions_A": [[0.0, 1.837, 1.245], [0.0, 1.796, 3.141], [1.591, 0.921, 3.728], [1.591, 0.924, 0.697], [0.0, 1.832, 6.235], [-0.0, 1.876, 8.135], [1.591, 0.928, 8.77], [1.591, 0.957, 5.64], [-1.591, 4.59, 1.218], [-1.591, 4.634, 3.114], [-0.0, 3.675, 3.722], [0.0, 3.665, 0.653], [-1.591, 4.598, 6.261], [-1.591, 4.555, 8.224], [0.0, 3.667, 8.777], [0.0, 3.638, 5.671], [3.182, 1.837, 1.245], [3.182, 1.796, 3.141], [4.773, 0.921, 3.727], [4.773, 0.924, 0.697], [3.182, 1.832, 6.235], [3.182, 1.876, 8.135], [4.773, 0.928, 8.77], [4.773, 0.957, 5.64], [1.591, 4.59, 1.218], [1.591, 4.634, 3.114], [3.182, 3.675, 3.722], [3.182, 3.665, 0.653], [1.591, 4.598, 6.261], [1.591, 4.555, 8.224], [3.182, 3.667, 8.777], [3.182, 3.638, 5.671], [0.0, 1.837, 11.276], [0.0, 1.796, 13.172], [1.591, 0.921, 13.758], [1.591, 0.924, 10.727], [-1.591, 4.59, 11.249], [-1.591, 4.634, 13.144], [-0.0, 3.675, 13.753], [0.0, 3.665, 10.684], [3.182, 1.837, 11.276], [3.182, 1.796, 13.172], [4.773, 0.921, 13.758], [4.773, 0.924, 10.727], [1.591, 4.59, 11.249], [1.591, 4.634, 13.144], [3.182, 3.675, 13.753], [3.182, 3.665, 10.684], [0.0, 1.837, 16.243], [0.0, 1.837, 18.147], [1.589, 0.92, 18.702], [1.591, 0.918, 15.693], [0.0, 1.837, 21.157], [0.0, 1.837, 23.068], [1.591, 0.919, 23.617], [1.588, 0.92, 20.602], [-1.586, 4.596, 16.254], [-1.588, 4.595, 18.156], [0.0, 3.672, 18.702], [0.0, 3.675, 15.693], [-1.589, 4.594, 21.146], [-1.556, 4.613, 23.046], [0.0, 3.674, 23.617], [0.0, 3.671, 20.602], [3.182, 1.831, 16.254], [3.182, 1.833, 18.156], [4.775, 0.92, 18.702], [4.773, 0.918, 15.693], [3.182, 1.835, 21.146], [3.182, 1.796, 23.046], [4.773, 0.919, 23.617], [4.776, 0.92, 20.602], [1.586, 4.596, 16.254], [1.588, 4.595, 18.156], [3.182, 3.674, 18.697], [3.182, 3.674, 15.75], [1.589, 4.594, 21.146], [1.556, 4.613, 23.046], [3.182, 3.674, 23.618], [3.182, 3.674, 20.603], [0.0, 1.837, 26.074], [0.0, 1.837, 27.978], [1.589, 0.92, 28.532], [1.591, 0.918, 25.524], [-1.586, 4.596, 26.085], [-1.588, 4.595, 27.987], [0.0, 3.672, 28.532], [0.0, 3.675, 25.524], [3.182, 1.831, 26.085], [3.182, 1.833, 27.987], [4.775, 0.92, 28.532], [4.773, 0.918, 25.524], [1.586, 4.596, 26.085], [1.588, 4.595, 27.987], [3.182, 3.674, 28.527], [3.182, 3.674, 25.581]]}, "superlattice_after_relaxing": {"cell_A": [[6.364, 0.0, 0.0], [-3.182, 5.511, 0.0], [0.0, 0.0, 29.792]], "symbols": ["Al", "N", "Al", "N", "Al", "N", "Ga", "N", "Al", "N", "Ga", "N", "Ga", "N", "Al", "N", "Al", "N", "Al", "N", "Al", "N", "Ga", "N", "Al", "N", "Ga", "N", "Ga", "N", "Al", "N", "Al", "N", "Al", "N", "Al", "N", "Ga", "N", "Al", "N", "Al", "N", "Al", "N", "Ga", "N", "Al", "N", "Al", "N", "Al", "N", "Al", "N", "Al", "N", "Al", "N", "Al", "N", "Al", "N", "Al", "N", "Al", "N", "Al", "N", "Al", "N", "Al", "N", "Al", "N", "Al", "N", "Ga", "N", "Al", "N", "Al", "N", "Al", "N", "Al", "N", "Al", "N", "Al", "N", "Al", "N", "Al", "N"], "positions_A": [[0.0, 1.831, 1.223], [0.0, 1.794, 3.128], [1.591, 0.924, 3.716], [1.59, 0.921, 0.659], [0.0, 1.834, 6.227], [0.0, 1.877, 8.135], [1.591, 0.928, 8.764], [1.591, 0.959, 5.636], [-1.592, 4.598, 1.214], [-1.591, 4.638, 3.112], [0.0, 3.674, 3.705], [0.0, 3.671, 0.669], [-1.591, 4.599, 6.25], [-1.591, 4.555, 8.224], [0.0, 3.668, 8.773], [0.0, 3.639, 5.665], [3.182, 1.832, 1.22], [3.182, 1.794, 3.127], [4.773, 0.924, 3.716], [4.774, 0.921, 0.659], [3.182, 1.834, 6.228], [3.182, 1.877, 8.135], [4.773, 0.928, 8.764], [4.773, 0.959, 5.636], [1.592, 4.598, 1.214], [1.591, 4.638, 3.112], [3.182, 3.673, 3.705], [3.182, 3.672, 0.665], [1.591, 4.599, 6.25], [1.591, 4.555, 8.224], [3.182, 3.668, 8.773], [3.182, 3.639, 5.665], [0.0, 1.839, 11.273], [-0.0, 1.798, 13.176], [1.591, 0.918, 13.751], [1.591, 0.925, 10.731], [-1.591, 4.589, 11.245], [-1.591, 4.631, 13.146], [0.0, 3.676, 13.76], [0.0, 3.666, 10.685], [3.182, 1.838, 11.272], [3.182, 1.798, 13.176], [4.773, 0.918, 13.751], [4.773, 0.925, 10.731], [1.591, 4.589, 11.245], [1.591, 4.631, 13.146], [3.182, 3.675, 13.758], [3.182, 3.666, 10.685], [-0.0, 1.829, 16.236], [-0.0, 1.832, 18.138], [1.59, 0.919, 18.703], [1.591, 0.916, 15.663], [-0.0, 1.837, 21.163], [-0.0, 1.837, 23.071], [1.59, 0.918, 23.628], [1.589, 0.92, 20.6], [-1.592, 4.599, 16.252], [-1.591, 4.595, 18.151], [-0.0, 3.671, 18.697], [-0.0, 3.675, 15.724], [-1.588, 4.593, 21.152], [-1.555, 4.612, 23.05], [-0.0, 3.673, 23.63], [-0.0, 3.67, 20.597], [3.182, 1.83, 16.237], [3.182, 1.833, 18.142], [4.774, 0.919, 18.703], [4.773, 0.916, 15.663], [3.182, 1.833, 21.154], [3.182, 1.795, 23.052], [4.773, 0.918, 23.628], [4.775, 0.92, 20.6], [1.591, 4.599, 16.252], [1.591, 4.595, 18.151], [3.182, 3.672, 18.701], [3.182, 3.675, 15.725], [1.588, 4.593, 21.152], [1.555, 4.612, 23.05], [3.182, 3.674, 23.632], [3.182, 3.672, 20.604], [-0.0, 1.837, 26.092], [-0.0, 1.837, 27.994], [1.59, 0.92, 28.555], [1.591, 0.917, 25.534], [-1.585, 4.595, 26.106], [-1.588, 4.594, 28.005], [-0.0, 3.672, 28.562], [-0.0, 3.674, 25.535], [3.182, 1.83, 26.103], [3.182, 1.833, 28.001], [4.774, 0.92, 28.555], [4.773, 0.917, 25.534], [1.585, 4.595, 26.106], [1.588, 4.594, 28.005], [3.182, 3.672, 28.554], [3.182, 3.674, 25.593]]}, "run_times": ["r²SCAN+rVV10 relaxation of a strained layer in VASP, 2 runs (32 atoms): 912 to 1,132 s each on 16 vCPUs (AMD EPYC, Intel Xeon).", "r²SCAN and HSE06 levels of a strained layer in VASP, 2 runs (32 atoms): 919 to 1,688 s each on 16 vCPUs (AMD EPYC).", "r²SCAN levels of a strained layer, without and with spin–orbit coupling, in VASP, 2 runs (32 atoms): 370 to 682 s each on 16 vCPUs (Intel Xeon).", "r²SCAN relaxation of the superlattice in VASP, 2 runs (96 atoms): 543 to 577 s each on 60 vCPUs (Intel Xeon)."]}